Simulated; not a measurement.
{"formula": "Pd2TaAl", "space_group": "P4/mmm", "property": "electric field gradients and quadrupole couplings", "method": {"name": "r²SCAN", "program": "our DFT code", "known_error": "In our tests on 74 crystals, 83 quadrupole couplings of various elements lay typically 10% from the measured ones, and within 25% four times in five, though small ones can be far off."}, "notes": ["The gradients are for atoms at rest. Vzz is the tensor's principal value of largest size. A coupling is the size of eQVzz/h, for the isotope's tabulated quadrupole moment Q (Stone, IAEA, INDC(NDS)-0833, 2021).", "Spin–orbit coupling is left out, which can move the gradients at and beside Ta. In our tests it moved some heavy elements' by next to nothing, and Bi's in Bi₂Se₃ by over half.", "The gradient at Pd is what is left of large parts that cancel. In our repeats of gradients over 0.3 × 10²¹ V/m² that passed our other checks, our DFT code's and VASP's sizes differed by over a quarter at 3 of 36 sites of Pd and 12 of 55 of Pt."], "caution": "Some of these results are doubtful; see the notes after them.", "structure": {"cell": {"a": 2.886, "c": 7.234}, "sites": [["Pd", "2g", 0, 0, 0.2779], ["Ta", "1c", 0.5, 0.5, 0], ["Al", "1d", 0.5, 0.5, 0.5]], "relaxed_in": "r²SCAN", "starting_structure": "a calculated one from the Alexandria database"}, "values": {"sites": {"Pd": {"Vzz_1e21_V_per_m2": 1.21, "asymmetry": 0.0, "isotope": "105Pd", "quadrupole_coupling_size_MHz": 19.3, "highest_NQR_line_MHz": 5.78}, "Ta": {"Vzz_1e21_V_per_m2": null}, "Al": {"Vzz_1e21_V_per_m2": 0.05, "asymmetry": 0.0, "Vzz_axis": "along c", "isotope": "27Al", "quadrupole_coupling_size_MHz": 0.182, "highest_NQR_line_MHz": 0.054}}}, "ground_state": {"method": "r²SCAN", "program": "our DFT code", "energy_above_hull_meV_per_atom": 64, "magnetic_order": "none"}, "notes_on_the_results": {"notes": ["In 10²¹ V/m², Vzz comes out as −0.76 (asymmetry 0.00) at Ta. That isn't given as a value, since it changes much with the k-points.", "At Al, a coarser mesh of k-points changes the gradient by 28%.", "By Löwdin's projections, Al's p orbital along the axis of Vzz holds 0.85 electrons, and the two across it 0.76 each on average. These counts move charge from anions to cations, so they compare only between sites with like neighbours, and to about 0.03 electron. In our tests an imbalance of under 0.2 electron followed the gradient poorly.", "At Pd, a coarser mesh of k-points may change the gradient by up to a quarter, or by 0.04 × 10²¹ V/m² where it is small."]}, "run_times": {"this_property": ["Our DFT code, r²SCAN single point with electric field gradients (4 atoms, 16,038 k-points): 15 s on 16 vCPUs (AMD EPYC).", "Our DFT code, r²SCAN single point with electric field gradients (4 atoms, 6,272 k-points): 26 s on 4 vCPUs (AMD EPYC).", "Our DFT code, r²SCAN single point (4 atoms, 3,468 k-points): 19 s on 4 vCPUs (AMD EPYC).", "Together these used 7.0 vCPU-minutes."]}}